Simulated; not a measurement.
{"formula": "Ag5Al2F12", "space_group": "C2/m", "property": "electric field gradients and quadrupole couplings", "method": {"name": "r²SCAN", "program": "dft", "known_error": "In our tests on 74 crystals, none a known magnet or with a U, 83 quadrupole couplings lay typically 10% from the measured ones, but small ones can be far off, and in four salts with nearly degenerate d orbitals Fe's Mössbauer splittings were mostly 1.6 to 3 times too large."}, "notes": ["The gradients are for atoms at rest. Vzz is the tensor's principal value of largest size. A coupling is the size of eQVzz/h, for the isotope's tabulated quadrupole moment Q (Stone, IAEA, INDC(NDS)-0833, 2021). A site's number counts its element's sites in the structure's order.", "The gradients are those of the magnetic state, whose order, uneven filling of the orbitals or slight distortion can give a site a gradient or an asymmetry that the structure's symmetry forbids. Where it makes a site's atoms differ, the largest is given. An NQR line leaves out the hyperfine field of that order, which would split it.", "The remaining notes are on the crystal's structure and ground state.", "r²SCAN can choose the wrong magnetic order, or give one to a crystal that really has none."], "caution": "Some of these results are doubtful; see the notes after them.", "structure": {"cell": {"a": 12.881, "b": 5.748, "c": 7.482, "beta": 108.1}, "sites": [["Ag", "2a", 0, 0, 0], ["Ag", "4i", 0.2907, 0, 0.1135], ["Ag", "4i", 0.2994, 0, 0.6808], ["Al", "4h", 0, 0.2493, 0.5], ["F", "4i", 0.0054, 0, 0.66], ["F", "4i", 0.495, 0, 0.3368], ["F", "8j", 0.132, 0.2405, 0.0616], ["F", "8j", 0.1426, 0.2568, 0.5642]], "relaxed_in": "r²SCAN", "starting_structure": "a calculated one from the Alexandria database"}, "values": {"sites": {"Ag1": {"Vzz_1e21_V_per_m2": -8.69, "asymmetry": 0.72}, "Ag2": {"Vzz_1e21_V_per_m2": -4.66, "asymmetry": 0.92}, "Ag3": {"Vzz_1e21_V_per_m2": 3.91, "asymmetry": 0.57}, "Al": {"Vzz_1e21_V_per_m2": -3.07, "asymmetry": 0.62, "Vzz_axis": "towards a neighbouring F", "isotope": "27Al", "quadrupole_coupling_size_MHz": 10.9, "highest_NQR_line_MHz": 3.06}, "F1": {"Vzz_1e21_V_per_m2": -8.14, "asymmetry": 0.79}, "F2": {"Vzz_1e21_V_per_m2": 6.45, "asymmetry": 0.91}, "F3": {"Vzz_1e21_V_per_m2": 9.75, "asymmetry": 0.16}, "F4": {"Vzz_1e21_V_per_m2": 7.1, "asymmetry": 0.36}}}, "ground_state": {"method": "r²SCAN", "program": "dft", "energy_above_hull_meV_per_atom": 66, "magnetic_order": "antiferromagnetic"}, "notes_on_the_results": {"notes": ["By Löwdin's projections, Al's p orbital along the axis of Vzz holds 0.37 electrons, and the two across it 0.36 each on average. These counts move charge from anions to cations, so they compare only between sites with like neighbours, and to about 0.03 electron. In our tests an imbalance of under 0.2 electron followed the gradient poorly.", "Where the asymmetry is near 1, Vzz's sign and axis say little.", "The remaining notes are on the crystal's structure and ground state.", "Without a U, the gap in r²SCAN of a compound with moments on an open d shell can be several times too narrow."]}, "run_times": {"this_property": ["r²SCAN single point with electric field gradients (38 atoms, 90 k-points, spin-polarised): 91 s on 16 vCPUs (AMD EPYC).", "r²SCAN single point (38 atoms, 90 k-points, spin-polarised): 1.7 min on 16 vCPUs (AMD EPYC).", "Together these used 52 vCPU-minutes."]}}